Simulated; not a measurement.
{"formula": "Sr2Zn2O2SeS", "space_group": "P3m1", "property": "lattice thermal conductivity", "of": {"temperature_K": 600}, "method": {"name": "the phonons' Boltzmann equation with three-phonon, four-phonon and isotope scattering, and wave-like tunnelling between branches, on forces from r²SCAN", "program": "The DFT code, phono3py 4.13 and FourPhonon 1.3, with our own scripts for the force constants", "known_error": "In our tests near 300 K, some in PBEsol, crystals that were too anharmonic for this method or had imaginary modes came out at 0.3 to 4 times the measured value."}, "notes": ["Se and S are ordered here on sites with like surroundings, over which a real sample may mix them at random. The conductivity is the ordered model's. Scattering by disorder is left out, so the disordered alloy's may be several times lower, above all where it mixes unlike masses.", "An element's sites are numbered in the order in which the structure lists them.", "Wavevectors q are in the reciprocal axes of the conventional cell.", "The remaining notes are on the crystal's structure and ground state.", "The gap in r²SCAN is typically 20 to 30% too narrow, by our tests."], "caution": "Some of these results are doubtful; see the notes after them.", "values": {"conductivity_W_per_m_K": null}, "structure": {"cell": {"a": 3.968, "c": 11.684}, "sites": [["Sr", "1a", 0, 0, 0], ["Sr", "1b", "1/3", "2/3", 0.4887], ["Zn", "1c", "2/3", "1/3", 0.2643], ["Zn", "1c", "2/3", "1/3", 0.7754], ["O", "1c", "2/3", "1/3", 0.4257], ["O", "1c", "2/3", "1/3", 0.9369], ["Se", "1a", 0, 0, 0.6931], ["S", "1b", "1/3", "2/3", 0.1945]], "relaxed_in": "r²SCAN", "starting_structure": "a calculated one from the Open Quantum Materials Database"}, "ground_state": {"method": "r²SCAN", "program": "dft", "energy_above_hull_meV_per_atom": 3, "magnetic_order": "none"}, "notes_on_the_results": {"notes": ["The conductivity isn't settled, since in displacements as large as thermal motion's at 600 K the cubic forces are 30.8% of the harmonic ones, and we trust force constants of the lattice at rest only up to 30%. Its phonons' widths are on average 4.5% of their frequencies. The fitted force constants give no imaginary phonon.", "The solution itself came to 2.14 W/(m K), as a mean over directions. That and the figures below may be far off, and count as no values. In our tests, crystals that were too anharmonic mostly came out at 0.4 to 0.9 times their measured conductivities, but CuI at 4 times. The force constants were fitted to the forces in 170 randomly displaced supercells, with Born charges found by perturbation theory with r²SCAN.", "By direction, the solution came to 2.46 W/(m K) in the plane of a and b, and 1.49 along c.", "The heat capacity is 2.02 MJ/(m³ K). In displacements as large as classical thermal motion's, the cubic forces are 31% of the harmonic ones. The strongest bonds set that figure, which says little of a loosely held atom. Over all the modes, most of which carry little heat, the phonons' widths are on average 4.5% of their frequencies. Four-phonon collisions make 19% of the scattering of those that carry the heat.", "Half of the heat is carried by phonons below 56 cm⁻¹, and nine tenths below 153, in a spectrum that reaches 611 and whose widest gap runs from 411 to 520. Half is carried by free paths of over 9.5 nm, in modes that hold 1.8% of the heat capacity. Half is carried by phonons that are faster than 2.3 km/s, and half by those that live longer than 3.8 ps. These medians follow whichever modes still carry the heat, so more scattering can raise them.", "By frequency, in steps of 50 cm⁻¹ from zero, the shares of the heat are 44, 31, 14, 4, 1, 0, 0 and 3%, with 2% above 400. By branch, counted from the lowest at each wavevector, the first 6 carry 20, 17, 21, 5, 7 and 4%, and the other 18 together 26%.", "These are the 8 modes with the largest shares of the heat on this mesh of 1,445 wavevectors, each with its number of equivalent wavevectors, its frequency, speed and lifetime, and their joint share: branch 3 at q = (1/17, 0, 0), ×6, 28 cm⁻¹, 4.9 km/s, 25 ps, 5.8%; branch 1 at q = (1/17, 0, 0), ×6, 14 cm⁻¹, 2.5 km/s, 56 ps, 3.3%; branch 1 at q = (1/17, 0, 1/5), ×6, 20 cm⁻¹, 2.6 km/s, 44 ps, 2.5%; branch 1 at q = (0, 1/17, 1/5), ×6, 20 cm⁻¹, 2.5 km/s, 37 ps, 2.0%; branch 3 at q = (0, 0, 1/5), ×2, 25 cm⁻¹, 4.4 km/s, 29 ps, 2.0%; branch 2 at q = (1/17, 0, 0), ×6, 16 cm⁻¹, 2.7 km/s, 23 ps, 1.6%; branch 3 at q = (0, 1/17, 1/5), ×6, 38 cm⁻¹, 4.6 km/s, 8.9 ps, 1.6%; branch 3 at q = (1/17, 0, 1/5), ×6, 38 cm⁻¹, 4.7 km/s, 8.1 ps, 1.5%. The modes nearest Γ also stand for the longer waves that the mesh misses, so their shares, and those of the lowest frequencies, depend on the mesh. The four-phonon rates are sampled at random, so the lifetime and share of a mode that is scattered mostly that way can be far off.", "It would be 25% higher without four-phonon scattering, 1% higher with one isotope of each element, and 3% lower by relaxation times, which treat every collision as resisting the flow. Tunnelling between modes gives 8% of it, or 0.16 W/(m K), which is left out of the shares of the heat above. Our own correction for the longest sound waves, which phono3py's mesh samples poorly, gives 9% of the conductivity. In grains of 100 nm, whose walls scatter every phonon, it is 1.74 W/(m K), or 81% as much. That includes 0.16 W/(m K) of tunnelling, which was calculated again with the walls' scattering added to the modes' widths. Of the heat in those grains, tunnelling aside, half is carried below 71 cm⁻¹ and nine tenths below 168, and the lowest three branches carry 50%. With tunnelling, the conductivity within such a grain is 2.05 W/(m K) along a, 2.05 along b and 1.12 along c. Tunnelling isn't calculated again for the mean values without four-phonon scattering and with one isotope of each element, but is held at 0.16 W/(m K).", "By the fitted force constants, the lowest optical mode at Γ is 59 cm⁻¹, moving the atoms mostly perpendicular to c, with 39% of its kinetic energy on Zn (21% on Zn1 and 17% on Zn2), 34% on Sr (23% on Sr2 and 11% on Sr1) and 15% on Se; and the lowest mode of the waves that double the cell, at A, is 35 cm⁻¹, moving the atoms mostly perpendicular to c, with 33% of its kinetic energy on Sr (27% on Sr1), 32% on Se and 29% on Zn (29% on Zn2). Under 40 cm⁻¹ the fit can be off by tens of cm⁻¹, and can hide a weak instability. A mode can be low because its atoms are heavy, so these shares needn't show which atom is held most loosely.", "At 600 K its phonons are strongly damped. Heat then also shifts their frequencies, which is left out, and can change the value by a third or more.", "A separate calculation of its harmonic spectrum, by frozen waves, found no imaginary mode at its own wavevectors."]}, "run_times": {"this_property": ["Drawing of randomly displaced supercells: 1 s on 4 vCPUs (Intel Xeon).", "r²SCAN single point, 172 runs: from 6 s (24 atoms, 4 k-points) to 21 s (40 atoms, 4 k-points) on 4 vCPUs (AMD EPYC), summing to 36 min.", "r²SCAN single point, 2 runs (40 atoms, 10 k-points): 9 to 11 s each on 16 vCPUs (AMD EPYC).", "r²SCAN DFPT permittivity and Born charges with their ground state (8 atoms, 144 k-points, further k-points of its own for the field's response): 23 s on 16 vCPUs (AMD EPYC).", "phono3py and FourPhonon, phonon Boltzmann transport with three-phonon scattering and randomly sampled four-phonon processes, after a fit of force constants to given forces (8 atoms, 1,445 three-phonon q-points): 5.9 min on 16 vCPUs (AMD EPYC).", "Together these used 4.2 vCPU-hours."]}}